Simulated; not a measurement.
{"formula": "AuAlSe2", "space_group": "I-42m", "property": "band gap", "method": {"name": "HSE06, without phonons or spin–orbit coupling, but for the values that name the coupling", "program": "dft", "known_error": "In our tests on 150 semiconductors to which it gave 1 to 4 eV, HSE06 missed the measured gap by 0.3 eV on average, and was up to about 1 eV too narrow in ionic ones."}, "notes": ["HSE06's band edges were sought on its k-mesh, at points where the ground state's bands lie at or near their edges, and where its own levels pointed to a narrower gap. So a place that symmetry doesn't fix is usually taken from those bands, and is only rough.", "The change that spin–orbit coupling makes to the gap is from HSE06 made self-consistent with it.", "In our tests on 16 gaps under 4 eV, HSE06 with the coupling was 0.2 eV narrower than measured on average, and it can be 1 eV narrower in an ionic crystal.", "Coordinates of k are in the reciprocal axes of the conventional cell."], "caution": "The crystal's structure or ground state is in some doubt; see the notes after the results.", "structure": {"cell": {"a": 5.603, "c": 12.926}, "sites": [["Au", "4e", 0, 0, 0.1084], ["Al", "4d", 0, 0.5, 0.25], ["Se", "8i", 0.2007, 0.2007, 0.3612]], "relaxed_in": "r²SCAN+rVV10", "starting_structure": "a calculated one from the Open Quantum Materials Database"}, "values": {"band_gap_eV": 2.81, "gap_type": "indirect, but nearly direct", "valence_top_at": "near k = (0.16, 0.01, 1)", "conduction_bottom_at": "near k = (0.09, 0.08, 1)", "least_direct_gap_eV": 2.83, "least_direct_gap_at": "near k = (0.09, 0.08, 1)", "band_gap_with_spin_orbit_eV": 2.56, "least_direct_gap_with_spin_orbit_eV": 2.58}, "ground_state": {"method": "r²SCAN+rVV10", "program": "dft", "energy_above_hull_meV_per_atom": 91, "band_gap_eV": 2.29, "band_gap_with_spin_orbit_eV": 2.04, "magnetic_order": "none"}, "notes_on_the_results": {"notes": ["At their nearest, the two edges' k-points lie 0.11 Å⁻¹ apart.", "The remaining notes are on the crystal's structure and ground state.", "Another structure of this formula, one built by analogy with a form of AuAlTe₂, in space group Ibam, lies 90 meV per atom below the crystal."]}, "run_times": {"this_property": ["HSE06 single point with band energies, 2 runs (8 atoms): 32 s (3×3×3 k-mesh, bands at 2 k-points) and 46 s (75 k-points, bands at 8 k-points) on 16 vCPUs (Intel Xeon).", "HSE06+SOC single point with band energies (8 atoms, 3×3×3 k-mesh, bands at 2 k-points): 1.8 min on 16 vCPUs (Intel Xeon).", "Together these used 50 vCPU-minutes."]}}